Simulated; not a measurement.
{"formula": "Ce3Ni2B2N3", "space_group": "I4/mmm", "property": "surface energy and work function", "of": {"face": "(0 0 1)", "terminations": ["N, with Ce at 0.16 Å beneath it as cut", "CeN, with N at 2.43 Å beneath it as cut"]}, "method": {"name": "r²SCAN on a slab", "program": "dft", "known_error": "In our r²SCAN tests on four faces of Fe and Ni, work functions were 0.25 to 1.0 eV too low, and Fe's mean surface energy matched measurement; other magnets' are untested."}, "notes": ["The slab was started in the crystal's magnetic order, and no other was tried at the face.", "Its f electrons can settle in other orbitals than the crystal's, which isn't checked directly. In our tests that moved a metal's surface energy by about 0.1 J/m², and made an oxide's far too high.", "The surface stress is rough: in our test on one face of a metal, it went from 0.8 to 1.9 N/m with the mesh and the thickness.", "The moments are sizes, for each element's outermost atoms, however deep those lie. Each is within a sphere whose radius is about 0.4 of its atom's shortest bond, so a change in that bond at the face changes the value by that alone.", "The slab's two sides differ, so its energy and stress are their means, and any pair of numbers is in the order of the terminations.", "The slab is bare and stoichiometric. A learned potential (PET-OMat) chose its cut and starting positions, from which r²SCAN relaxed it, with its middle held. A reconstruction may have been missed, and no other thickness was tried.", "The remaining notes are on the crystal's structure and ground state.", "r²SCAN leaves the 4f electron of trivalent Ce at the Fermi level, which can make an insulator a metal. A partly filled 4f shell has several states in r²SCAN, and a calculation can end in one that is up to 0.1 eV per atom above the lowest.", "r²SCAN can give a metal moments that are too large, or that the real one lacks, and can choose the wrong order."], "caution": "Some of these results are doubtful; see the notes after them.", "values": {"mean_surface_energy_J_per_m2": 0.97, "work_function_eV": [2.17, 1.7], "mean_tensile_surface_stress_averaged_over_directions_N_per_m": 1.8, "outer_atoms_move_out_from_slab_middle_A": [{"N": -0.01}, {"Ce": -0.06, "N": -0.22}], "moment_within_spheres_of_topmost_atoms_μB": [{"Ce": 0.72}, {"Ce": 0.77}], "their_moment_within_spheres_in_the_crystal_μB": [{"Ce": 0.51}, {"Ce": 0.49}]}, "structure": {"cell": {"a": 3.577, "c": 20.243}, "sites": [["Ce", "2a", 0, 0, 0], ["Ce", "4e", 0, 0, 0.3724], ["Ni", "4d", 0, 0.5, 0.25], ["B", "4e", 0, 0, 0.1923], ["N", "2b", 0, 0, 0.5], ["N", "4e", 0, 0, 0.1198]], "relaxed_in": "r²SCAN", "starting_structure": "a calculated one from the Materials Project", "slab": {"atoms": 20, "thickness_A": 20.2, "surface_cell": {"a": 3.58, "b": 3.58, "gamma": 90.0}}}, "ground_state": {"method": "r²SCAN", "program": "dft", "energy_above_hull_meV_per_atom": 0, "magnetic_order": "ferromagnetic", "kind_of_order_is_decided_in_this_method": false}, "notes_on_the_results": {"notes": ["Those differ slightly, which adds to the error of any difference between the runs, and can by itself fail a check.", "The cut breaks 31.3 Ce–Ce (3.62 Å) and 15.6 Ce–N (2.43 to 2.58 Å) bonds per nm², for the two new faces together.", "The remaining notes are on the crystal's structure and ground state.", "The magnetic order is undecided, since the lowest states are too close to rank with confidence."]}, "run_times": {"this_property": ["The learned potential PET-OMat, first guess at the structure, which DFT may not use (10 atoms): 7 s on 4 vCPUs (Intel Xeon).", "The learned potential PET-OMat, screening and relaxations of candidate slabs, 4 runs: from 65 s (at most 96 atoms, 1 face) to 3.2 min (at most 96 atoms, 12 faces) on 16 vCPUs (AMD EPYC), summing to 7.2 min.", "r²SCAN relaxation in a fixed cell, 4 runs (spin-polarised, cell with vacuum): from 43 s (20 atoms, 121 k-points, 4 steps) to 15 min (40 atoms, 44 k-points, 7 steps) on 16 vCPUs (Intel Xeon), summing to 37 min.", "r²SCAN single point, 8 runs (spin-polarised): from 73 s (20 atoms, 256 k-points, cell with vacuum) to 8.8 min (60 atoms, 48 k-points, cell with vacuum) on 16 vCPUs (Intel Xeon), summing to 37 min.", "r²SCAN relaxation in a fixed cell, with its SCF unconverged (80 atoms, 22 k-points, spin-polarised, cell with vacuum): 2.7 h on 16 vCPUs (Intel Xeon).", "r²SCAN relaxation in a fixed cell, out of memory (80 atoms, 22 k-points, spin-polarised, cell with vacuum): 3 s on 32 vCPUs (Intel Xeon).", "r²SCAN relaxation in a fixed cell (80 atoms, 22 k-points, spin-polarised, cell with vacuum, 9 steps): 6.0 h on 16 vCPUs (Intel Xeon).", "r²SCAN single point, with its SCF unconverged, 2 runs (80 atoms, 48 k-points, spin-polarised, cell with vacuum): 80 min to 1.8 h each on 32 vCPUs (Intel Xeon).", "r²SCAN single point, out of memory (80 atoms, 48 k-points, spin-polarised, cell with vacuum): 3 s on 32 vCPUs (Intel Xeon).", "Together these used 260 vCPU-hours.", "These runs were for 5 cuts of its faces together."]}}